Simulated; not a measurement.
{"formula": "VRu2P", "space_group": "Cmcm", "property": "magnetic ground state among collinear orders", "method": {"name": "r²SCAN", "program": "dft", "known_error": "On metals of V to Ni other than oxides and halides in our tests, it told rightly whether a magnet has a net moment or is an antiferromagnet in 82 of 96, made strong magnets' net moments 14% too large on average, and gave moments to 13 of 22 that have no magnetic order. Its competing phases and elements may have used any of our builds. Put on one zero, their energies agreed within 0.13 meV per atom in nine of ten, but about one magnetic run in fifty ended in another state."}, "notes": ["The moments are spins alone, and a site's is that within a sphere whose radius is about 0.4 of its atom's shortest bond.", "Plain r²SCAN's moments in the antiferromagnetic metals that we tested were about right where the measured ones are large, but 1 to 2 μB too high where those are about 2 μB or less. Plain r²SCAN also gives moments, small or large, to many metals that have no magnetic order."], "caution": "Some of these results are doubtful; see the notes after them.", "values": {"magnetic_order": "antiferromagnetic", "kind_of_order_is_decided_in_this_method": true, "net_moment_μB_per_formula_unit": 0.0, "site_moments_μB": {"V": [1.06, -1.06], "Ru": [0.04, -0.04]}, "list_of_orders": [{"order": "the ground state's order (spins opposed in none of the V–V pairs at 2.90 Å, all at 3.54 Å and all at 5.38 Å)", "energy_meV_per_magnetic_atom": -7.6}, {"order": "spins opposed in none of the V–V pairs at 2.90 Å, half at 3.54 Å and none at 5.38 Å", "energy_meV_per_magnetic_atom": -0.8}, {"order": "parallel spins", "energy_meV_per_magnetic_atom": 0}, {"order": "spins opposed in none of the V–V pairs at 2.90 Å, half at 3.54 Å and all at 5.38 Å", "energy_meV_per_magnetic_atom": 0.6}, {"order": "spins opposed in all of the V–V pairs at 2.90 Å, none at 3.54 Å and half at 5.38 Å", "energy_meV_per_magnetic_atom": 22}]}, "structure": {"cell": {"a": 2.898, "b": 10.348, "c": 6.973}, "sites": [["V", "4c", 0, 0.0296, 0.25], ["Ru", "8f", 0, 0.3686, 0.0446], ["P", "4c", 0, 0.7461, 0.25]], "relaxed_in": "r²SCAN", "starting_structure": "a calculated one from the Alexandria database"}, "ground_state": {"method": "r²SCAN", "program": "dft", "energy_above_hull_meV_per_atom": 98}, "notes_on_the_results": {"notes": ["By their coarse meshes of k-points, the list's energies can be several meV off.", "Spins are parallel out to 2.90 Å, and opposed in all of the V–V pairs at 3.54 Å and in all at 4.57 Å. The spins form alternating (011) layers, 2.9 Å apart.", "This is the lowest state found from 13 collinear starts. The list's distances and energies, per V, are from rougher runs with fewer k-points, on the structure relaxed from parallel spins. With the two compared states relaxed and with the full k-points, this state lies 7.4 meV per V below parallel spins. The list leaves out further states, from +2.8 up."]}}